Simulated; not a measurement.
{"formula": "AgCu2PS4", "space_group": "I-42m", "property": "Seebeck coefficient against doping and temperature", "of": {"carriers": "electrons"}, "method": {"name": "Boltzmann equation at a constant relaxation time, on HSE06's bands with spin–orbit coupling, as our own script fitted them to its levels and r²SCAN's", "program": "The DFT code and BoltzTraP2 26.3.1", "known_error": "In our only tests with gaps over 1 eV in r²SCAN, on three oxides and TiCoSb, whose gaps reach 2.2 eV, it fell short of all 14 measured coefficients, typically by a third."}, "notes": ["BoltzTraP2 interpolated the bands from 343 k-points that symmetry leaves distinct, and misses further points near the edges by about 2 meV.", "Each mass is that of one parabolic band with as many electrons and the same conductivity or Seebeck coefficient.", "The values without an axis are for grains of all orientations side by side.", "While one sign of carrier conducts, the coefficient depends on how the relaxation time changes with energy, and not on its length. The second set of values has scattering in proportion to the density of states, which in doped crystals missed measurements by more, nearly always falling short, and sometimes had the wrong sign.", "Doping only moves the Fermi level in the static crystal's bands, which is crude at 10²¹ per cm³. Phonon drag and polarons are left out, and whether the crystal can be so doped or so heated isn't calculated.", "The remaining notes are on the crystal's structure and ground state.", "r²SCAN puts Cu's and Ag's filled d levels too high, so such a compound's gap is typically 0.6 to 1.1 eV too narrow, and can close."], "caution": "Some of these results are doubtful; see the notes after them.", "values": {"net_doping_per_cm3": [1e+18, 1e+19, 1e+20, 1e+21], "seebeck_coefficient_microvolt_per_K": {"300 K": [-324, -152, -105, -55], "600 K": [-509, -324, -197, -106], "900 K": [-644, -450, -277, -144]}, "seebeck_coefficient_with_scattering_by_density_of_states_microvolt_per_K": {"300 K": [-261, -89, 51, -14], "600 K": [-378, -187, -24, 7], "900 K": [-473, -277, -95, 2]}, "seebeck_coefficient_by_axis_microvolt_per_K": {"a": {"300 K": [-325, -156, -120, -57], "600 K": [-526, -342, -214, -109], "900 K": [-660, -465, -290, -146]}, "c": {"300 K": [-321, -146, -66, -45], "600 K": [-470, -282, -147, -91], "900 K": [-595, -400, -232, -134]}}, "conductivity_over_relaxation_time_1e18_per_ohm_m_s": {"300 K": [0.1, 0.95, 5.6, 27], "600 K": [0.062, 0.59, 4.3, 26], "900 K": [0.039, 0.38, 3.4, 24]}, "conductivity_over_relaxation_time_by_axis_1e18_per_ohm_m_s": {"a": {"300 K": [0.1, 0.93, 6.0, 35], "600 K": [0.065, 0.62, 4.9, 33], "900 K": [0.044, 0.43, 4.0, 31]}, "c": {"300 K": [0.11, 0.99, 4.7, 12], "600 K": [0.056, 0.52, 3.2, 12], "900 K": [0.028, 0.27, 2.2, 12]}}, "fermi_level_above_the_conduction_band_bottom_eV": {"300 K": [-0.03, 0.05, 0.17, 0.31], "600 K": [-0.15, -0.02, 0.11, 0.3], "900 K": [-0.33, -0.15, 0.04, 0.27]}, "conductivity_mass_in_electron_masses": {"300 K": [0.28, 0.3, 0.5, 1.0], "600 K": [0.46, 0.48, 0.65, 1.1], "900 K": [0.73, 0.74, 0.83, 1.2]}, "seebeck_mass_in_electron_masses": {"300 K": [0.26, 0.29, 0.82, 1.9], "600 K": [0.56, 0.62, 1.0, 1.9], "900 K": [1.1, 1.1, 1.3, 1.9]}, "highest_power_factor_over_relaxation_time_1e10_W_per_m_K2_s": {"300 K": 9.1, "600 K": 30, "900 K": 50}, "doping_at_that_power_factor_per_cm3": {"300 K": 4e+20, "600 K": 1e+21, "900 K": 1e+21}, "seebeck_coefficient_at_that_power_factor_microvolt_per_K": {"300 K": -82, "600 K": -106, "900 K": -144}, "with_a_coefficient_of_at_least_100_microvolt_per_K": {"highest_power_factor_over_relaxation_time_1e10_W_per_m_K2_s": {"300 K": 7.7}, "doping_at_that_power_factor_per_cm3": {"300 K": 2e+20}, "seebeck_coefficient_at_that_power_factor_microvolt_per_K": {"300 K": -100}}, "gap_of_these_bands_eV": 2.53}, "structure": {"cell": {"a": 5.503, "c": 9.73}, "sites": [["Ag", "2a", 0, 0, 0], ["Cu", "4d", 0, 0.5, 0.25], ["P", "2b", 0, 0, 0.5], ["S", "8i", 0.2139, 0.2139, 0.3722]], "relaxed_in": "r²SCAN", "starting_structure": "a calculated one from the Alexandria database"}, "ground_state": {"method": "r²SCAN", "program": "dft", "energy_above_hull_meV_per_atom": 0, "magnetic_order": "none"}, "notes_on_the_results": {"notes": ["The bands are r²SCAN's, corrected by a fit to HSE06's own levels at 72 k-points. Near the edges the fit misses a point that is left out of it by about 8 meV, on average.", "The bands have a gap of 2.53 eV, against a gap of 1.62 eV in r²SCAN with spin–orbit coupling.", "Within 0.3 eV of their bottom, the conduction bands have minima at Γ (one valley) and at the zone-boundary point k = (0.5, 0.5, 0) (2 valleys, 0.17 eV higher). Here k is in the reciprocal axes of the conventional cell. Near the valence band's top the fit misses one of HSE06's own levels by 34 meV. Valleys with a barrier of under 15 meV between them count as one.", "The highest power factor is sought among the dopings of 10¹⁷ to 10²¹ per cm³ that give the coefficient the carriers' own sign, and leave the Fermi level within 0.5 eV of the gap. At 600 and 900 K it is still rising at one of those limits. At 300 K its coefficient is under 100 μV/K in size, so the carriers' own conduction of heat would leave a poor thermoelectric."]}, "run_times": {"this_property": ["r²SCAN+SOC single point with band energies, 4 runs (8 atoms, 75 k-points): from 10 s (bands at 30 k-points) to 28 s (bands at 142 k-points) on 16 vCPUs (AMD EPYC), summing to 77 s.", "r²SCAN+SOC single point with band energies, 2 runs (8 atoms, 75 k-points, bands at 6 k-points): 13 s each on 4 vCPUs (AMD EPYC).", "Gaussian-process model of a hybrid's correction to the bands, 4 runs: 2 to 4 s each on 4 vCPUs (Intel Xeon), summing to 12 s.", "HSE06+SOC single point with band energies, 3 runs (8 atoms, 3×3×3 k-mesh, light settings): from 70 s (bands at 20 k-points) to 1.7 min (bands at 26 k-points) on 16 vCPUs (AMD EPYC), summing to 4.3 min.", "BoltzTraP2, band interpolation and Boltzmann transport (8 atoms, 16 bands, 343 irreducible k-points): 7 s on 4 vCPUs (Intel Xeon).", "BoltzTraP2, band interpolation and search for valleys (8 atoms, 16 bands, 343 irreducible k-points): 4 s on 4 vCPUs (Intel Xeon).", "Together these used 93 vCPU-minutes."]}}